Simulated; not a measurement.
{"film": "amorphous InGaZnO₄ of low density (5.24 g/cm³)", "defect": "one H in an oxygen vacancy", "method": "Plane-wave PAW DFT in VASP 6.6.1, with the potentials In_d, Ga_d_GW, Zn, O and H, at 450 eV, in a periodic amorphous cell of about 72 metal atoms, made self-consistent at the one k-point (¼, ¼, ¼). Each run begins with a rough one in PBEsol, which in a charged cell gives a BRMIX warning, as it starts from neutral atoms. Every run is a single point at a structure that r²SCAN relaxed in our DFT code, in a cell that a learned potential had quenched. A defect's structure is a minimum from a search about one site. It needn't be the lowest there, nor its charge the stable one. The cell has one defect for about 100 O, and a uniform background cancels any charge. Its O are matched to the perfect film's by the least movement, which also names any vacant site, and a distance from the defect is from the nearest of that site and its H. r²SCAN and LAK are meta-GGAs, and HSE06 is a screened hybrid. A quadrupole coupling, as NMR sees it, is C_Q = eQV_zz/h, where V_zz is the largest principal value in size of the electric field gradient at the nucleus, with the atoms at rest and no spin. η is that tensor's asymmetry, from 0 to 1, and near 1 the sign of C_Q means little. Q is 2.85783 for ²H, −25.58 for ¹⁷O, 772 for ¹¹⁵In, 107 for ⁷¹Ga and 122 for ⁶⁷Zn, in mb (Pyykkö, Mol. Phys. 116, 1328, 2018), the last good to 8%. The cores are frozen, so their polarisation is left out. The atoms described are any H, any hydroxyl's O, the nearest metal to any H on metal and, where electrons are trapped, the nearby metal or pair of metals whose spheres gain most s electrons in r²SCAN. Beside an H, those must also match the metals that hold the electrons in our DFT code. If that leaves no O or no metal, the most changed one is added, which is that within 4 Å whose 1s level the defect moves most, up or down. In, Ga and Zn count as bonded to O within 2.65, 2.35 and 2.5 Å, and to H within 2.45, 2.2 and 2.25, and H to O within 1.3.", "film's_making": "The film is modelled by 8 cubic, periodic and stoichiometric cells of 168 atoms, with no surface and no hydrogen of their own. A learned potential cooled each from a melt, at 10 K/ps from 1,900 to 700 K, in a swollen box that it then released, which left it less dense, with wider voids. r²SCAN relaxed the cells to zero pressure, though a cube keeps a shear stress of about 1 GPa, and aged them: it put a vacancy (neutral, and +2) or a proton at each O, or a hydride beside each metal atom, relaxed, undid that and relaxed again, and kept any form that was over 0.04 eV lower with no O–O or metal–metal bond. A wider search can still find lower ones. A sputtered or ALD film isn't made so, and its structure may differ.", "known_errors": "Against PySCF's r²SCAN with all electrons in 11 small molecules, the gradients at In, Ga and Zn were on average 10 to 12% too small with the usual potentials, and 2 to 4% with semicore ones, which free the next s and p shells. With either they were about 4% too small at O, and 3% too large at H. In four cells of amorphous InGaZnO₄, semicore potentials raised In's by 10%, Ga's by 9% and Zn's by 4%. No value here is corrected for that. In five defects' cells with the usual potentials, a cutoff of 600 eV or four k-points moved an element's in r²SCAN by under 1% on average. No larger cell was tried, and no second code has repeated a film.", "lab_check": "Against seven measured couplings of Zn, Ga and O in crystalline oxides and hydroxides, r²SCAN's median miss was 20%, which misses our bar of 15%, LAK's 20% and HSE06's 18%. r²SCAN's were 20 to 26% too small at three Ga, 43% at the one Zn, and up to 17% too large at three O. With semicore potentials, which we tried afterwards, its median miss was 18%. We found none at In or H, or in a film.", "series": "Quadrupole couplings: single H atoms in oxygen vacancies in amorphous InGaZnO₄ of low density (5.24 g/cm³)", "cell": {"name": "cell 2, site 87", "atoms_with_no_defect": "In24 Ga24 Zn24 O96", "side_Å": 13.11, "film's_density_g/cm³": 5.24}, "charge": "+1", "hydrogen_is": "H on metal", "metals_about_the_vacant_site_in_the_perfect_film": "In2Zn", "atoms_within_4_Å_of_the_defect_or_described_below,_by_their_numbers_in_this_cell,_xyz_in_Å": "the vacant site: 0.30 -0.34 -0.23; H 167: 0.00 0.00 0.00; In 1: -1.67 -0.78 0.24; In 0: 1.09 1.53 -0.47; Zn 63: 0.25 -1.40 -2.20; O 140: 1.68 0.05 -2.28; O 102: -1.01 -2.39 -1.02; O 132: -0.39 -0.76 2.57; O 124: -0.81 2.55 -0.88; O 81: -1.01 0.09 -2.75; Zn 64: 0.84 0.79 2.66; O 101: 2.18 -0.51 1.99; O 127: 1.29 2.31 1.47; O 77: -2.81 0.87 1.04; Ga 28: 1.12 -1.95 2.37; O 104: 1.12 -3.27 1.15; O 164: 3.35 1.38 -0.42; Zn 50: -2.10 1.64 -2.34; O 158: -2.30 -2.24 1.65; Zn 51: -0.16 -3.93 -0.14; O 80: -3.53 -1.00 -1.02; O 122: 1.58 2.64 -2.24; In 14: 0.56 1.34 -3.66; In 2: -2.48 2.90 0.36; Ga 24: 3.35 0.94 -2.26", "nuclei": [{"nucleus": "²H of atom 167", "is": "an H on metal", "neighbours_(and_how_many_O_each_metal_has)": "In at 1.86 Å (4 O), In at 1.94 Å (5 O); nearest O at 2.71 and 2.79 Å", "C_Q_MHz": {"r²SCAN": 0.067, "LAK": 0.069, "HSE06": 0.069}, "η": {"r²SCAN": 0.05, "LAK": 0.04, "HSE06": 0.05}}, {"nucleus": "¹⁷O of atom 102", "is": "the most changed O within 4 Å", "neighbours_(and_how_many_O_each_metal_has)": "Zn at 1.97 Å (4 O), Zn at 1.99 Å (4 O), In at 2.15 Å (4 O), In at 2.20 Å (6 O)", "from_the_defect_Å": 2.56, "in_the_perfect_film": "Zn at 1.93 Å (4 O), In at 2.10 Å (6 O), Zn at 2.11 Å (5 O), In at 2.16 Å (5 O)", "moved_from_there_Å": 0.18, "in_the_perfect_film_in_r²SCAN": {"C_Q_MHz": 2.24, "η": 0.68}, "C_Q_MHz": {"r²SCAN": 1.95, "LAK": 1.87, "HSE06": 2.05}, "η": {"r²SCAN": 0.76, "LAK": 0.81, "HSE06": 0.73}}, {"nucleus": "¹¹⁵In of atom 1", "is": "the nearest metal to an H on metal", "neighbours": "O at 2.12, 2.15, 2.16 and 2.25 Å; H at 1.86 Å; nearest metal Zn at 2.97 Å", "from_the_defect_Å": 1.86, "in_the_perfect_film": "O at 2.05, 2.13, 2.16, 2.19 and 2.30 Å; nearest metal Zn at 2.99 Å", "moved_from_there_Å": 0.06, "in_the_perfect_film_in_r²SCAN": {"C_Q_MHz": 254, "η": 0.73}, "C_Q_MHz": {"r²SCAN": 222, "LAK": 221, "HSE06": 230}, "η": {"r²SCAN": 0.21, "LAK": 0.2, "HSE06": 0.18}}], "other_atoms_within_4_Å": {"columns": "the atom (and its neighbours), its distance from the defect in Å, C_Q in MHz in the perfect film in r²SCAN, the same here in r²SCAN, LAK and HSE06, and η here in r²SCAN", "rows": ["In 0 (5 O and 1 H, was 5 O) 1.94 152 -151 -148 -160 0.69", "Zn 63 (4 O, was 5 O) 2.24 -20.2 25.2 25.9 25.4 0.11", "O 140 (In2GaZn, was InGaZn2) 2.50 -3.64 -3.61 -3.43 -3.65 0.75", "O 132 (Ga2Zn) 2.71 4.46 3.91 3.72 3.99 0.47", "O 124 (In3Zn) 2.81 2.23 2.27 2.10 2.43 0.73", "O 81 (In2Zn2) 2.87 -1.87 -1.81 -1.74 -1.76 0.44", "Zn 64 (4 O) 2.90 26.1 26.1 26.7 26.4 0.43", "O 101 (Ga2Zn) 2.91 4.34 3.50 3.22 3.62 0.96", "O 127 (In2Zn2) 3.02 -3.46 -3.98 -3.68 -4.28 0.91", "O 77 (In2Zn2) 3.12 -2.09 -2.07 -1.92 -2.22 0.53", "Ga 28 (4 O) 3.17 20.5 22.2 22.3 23.1 0.75", "O 104 (Ga2Zn) 3.35 5.00 4.88 4.49 5.09 0.79", "O 164 (InGa2Zn) 3.50 4.67 4.64 4.23 4.86 0.29", "Zn 50 (5 O) 3.55 -30.7 -27.9 -28.4 -29.5 0.13", "O 158 (InGa2) 3.61 3.73 3.64 3.31 3.85 0.23", "Zn 51 (4 O) 3.62 25.6 24.4 24.9 24.8 0.52", "O 80 (In3Zn) 3.80 3.75 4.00 3.65 4.28 0.37", "O 122 (In3) 3.80 1.96 1.96 1.73 2.04 0.68", "In 14 (6 O) 3.83 57 -82 -82 -85 0.95", "In 2 (6 O) 3.83 54 67 65 71 0.81", "Ga 24 (4 O) 3.88 19.9 19.6 19.7 20.5 0.95"]}, "run_times": ["r²SCAN ground state, with core levels and field gradients, in VASP, 2 runs (168 atoms): 569 to 1,088 s each on 16 vCPUs (AMD EPYC, Intel Xeon).", "LAK ground state, with core levels and field gradients, in VASP (168 atoms): 866 s on 16 vCPUs (Intel Xeon).", "HSE06 ground state, with core levels and field gradients, in VASP (168 atoms): 2,807 s on 16 vCPUs (Intel Xeon)."]}